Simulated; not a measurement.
{"formula": "Mg7Cu2Ga2", "space_group": "C2/m", "property": "orbital make-up of the electronic states", "method": {"name": "r²SCAN, with Löwdin's projections of the states", "program": "our DFT code", "known_error": "In our tests on 61 crystals, our DFT code and VASP agreed within 0.05 eV on a centre and 1 point on a share nine times in ten, but another choice of orbitals often changes a share by 10 to 60% of itself, and typically moves a centre by 0.1 eV, or by 0.3 for an early metal's d and 0.7 for a metal's p."}, "notes": ["Our DFT code projects the states on free atoms' orbitals, made orthogonal by Löwdin's method, and our own script averages over energy, so counts and shares are approximate.", "A shell's centre is the mean energy of the middle 80% of its filled states, over all its element's atoms, and its marks are the means around their 10% and 90% points. Its count includes its share of the bonds, so a formally empty shell has one too.", "Energies are from the Fermi level, and states are counted down to −12 eV, or −17 for Ga 4s and Ga 4p. A shell may have gaps between its marks, so its centre is a mean and needn't be a level. Weight in a distant band can pull a mark far out, and the centre too.", "Densities of states are of both spins, and are converged to about 5%, except beside narrow peaks and in dips. Those at the Fermi level are averaged over about 0.1 eV, so beside a steep edge they take in its tail."], "caution": "Some of these results are doubtful; see the notes after them.", "structure": {"cell": {"a": 7.041, "b": 8.228, "c": 7.598, "beta": 111.41}, "sites": [["Mg", "2a", 0, 0, 0], ["Mg", "4i", 0.1682, 0, 0.4378], ["Mg", "8j", 0.2188, 0.3119, 0.183], ["Cu", "4h", 0, 0.3015, 0.5], ["Ga", "4i", 0.407, 0, 0.2177]], "relaxed_in": "r²SCAN", "starting_structure": "a calculated one from the Alexandria database"}, "values": {"filled_shells": {"Cu 3d": {"electrons_per_atom": 9.8, "centre_eV": -3.27, "lower_mark_eV": -3.9, "upper_mark_eV": -2.6}, "Ga 4s": {"electrons_per_atom": 1.6, "centre_eV": -6.55, "lower_mark_eV": -8.6, "upper_mark_eV": -2.0}, "Ga 4p": {"electrons_per_atom": 3.6, "centre_eV": -2.88, "lower_mark_eV": -5.4, "upper_mark_eV": -0.7}}, "states_at_the_fermi_level_per_eV_per_atom": 0.33, "mean_states_per_eV_per_atom_in_ranges_from_the_fermi_level": {"−1.5 to 0 eV": 0.34, "−0.3 to 0 eV": 0.33, "0 to 0.3 eV": 0.3, "0 to 1.5 eV": 0.35}, "shares_at_the_fermi_level_percent": {"Ga 4p": 25, "Ga 4s": 5, "Cu 3d": 4, "the rest": 67}, "states_at_the_fermi_level_per_eV_per_atom_of_its_element": {"Cu 3d": 0.067, "Ga 4s": 0.088, "Ga 4p": 0.45}}, "ground_state": {"method": "r²SCAN", "program": "our DFT code", "energy_above_hull_meV_per_atom": 79, "magnetic_order": "none"}, "notes_on_the_results": {"notes": ["Within 1.5 eV of the Fermi level the density of states, per eV and atom and averaged over about 0.1 eV, is highest (0.39) at +1.15 eV. Within 1.5 eV of the Fermi level it is lowest (0.29) at +0.15 eV.", "The rest of the states lies in shells that aren't named, such as most elements' outer s, or in no orbital, as between the atoms. At the Fermi level it is so large that the named shells are a poor description. Most metals' empty p shells aren't projected on, so their neighbours' counts and shares take in part of that weight."]}, "run_times": {"this_property": ["Our DFT code, r²SCAN single point with density of states (11 atoms, 245 k-points, 1,690-point k-mesh for the density of states): 35 s on 16 vCPUs (AMD EPYC)."]}}